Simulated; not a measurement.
{"formula": "KIn2CrCl6", "space_group": "P2_1/c", "property": "effective masses", "method": {"name": "r²SCAN+U+rVV10 without spin–orbit coupling or phonons, as the bare bands' conductivity masses, averaged over each edge's carriers at 300 K", "program": "The DFT code and BoltzTraP2 26.3.1"}, "notes": ["A carrier's mass is the harmonic mean over directions.", "The distance to the next band is the least at one k-point, among the states within 0.1 eV of the edge.", "A density-of-states mass is that of one band with both spins which would hold as many carriers.", "Spin–orbit coupling on its heavy atoms can change the masses markedly.", "The moments are held in their order, which a real crystal may have lost at 300 K. Another order, even of nearly the same energy, can halve or double a heavy mass.", "These masses can depend strongly on the U, and with the same U two codes differed by a quarter in one of our tests. Real carriers in such a crystal may hop as small polarons, which are left out.", "Coordinates of k are in the reciprocal axes of the conventional cell.", "The remaining notes are on the crystal's structure and ground state.", "In our tests on five chlorides and bromides, the gap in r²SCAN with a U was up to 1.5 eV too narrow.", "r²SCAN+U+rVV10 can choose the wrong magnetic order, or give one to a crystal that really has none."], "caution": "Some of these results are doubtful; see the notes after them.", "values": {"electron_mass_mₑ": 4.2, "electron_masses_by_direction_mₑ": {"at 4° from the normal to the ab plane": 3.6, "along b": 4.2, "at 4° from a": 5.1}, "electron_density_of_states_mass_mₑ": 2.3, "effective_density_of_conduction_states_at_300_K_per_cm3": 8.7e+19, "conduction_bottom_at": "Γ", "distance_to_the_next_conduction_band_of_its_spin_eV": 0.0, "distance_to_the_conduction_bottom_of_the_other_spin_eV": 1.21, "hole_mass_mₑ": 2.6, "hole_masses_by_direction_mₑ": {"along c": 2.0, "along b": 2.8, "normal to the bc plane": 3.5}, "hole_density_of_states_mass_mₑ": 3.6, "effective_density_of_valence_states_at_300_K_per_cm3": 1.7e+20, "valence_top_at": "near k = (0.28, 0.24, −0.19)", "distance_to_the_next_valence_band_of_its_spin_eV": 0.0, "distance_to_the_valence_top_of_the_other_spin_eV": 0.07}, "structure": {"cell": {"a": 6.607, "b": 8.107, "c": 11.698, "beta": 119.75}, "sites": [["K", "2a", 0, 0, 0], ["In", "4e", 0.198, 0.073, 0.7389], ["Cr", "2d", 0.5, 0, 0.5], ["Cl", "4e", 0.1764, 0.1501, 0.4802], ["Cl", "4e", 0.2771, 0.7447, 0.9315], ["Cl", "4e", 0.3883, 0.0637, 0.2794]], "relaxed_in": "r²SCAN+U+rVV10 (U = 1 eV on Cr)", "starting_structure": "a calculated one from the Alexandria database"}, "ground_state": {"method": "r²SCAN+U+rVV10", "program": "dft", "energy_above_hull_meV_per_atom": 52, "magnetic_order": "ferromagnetic"}, "notes_on_the_results": {"on_the_method": {"known_error": "We have no test on magnets or on bands as narrow as its electrons', whose masses depend strongly on the functional and the U, and whose real carriers often hop as small polarons."}}, "run_times": {"this_property": ["r²SCAN+U+rVV10 single point with band energies, 7 runs (20 atoms, 128 k-points, spin-polarised): from 46 s (bands at 1 k-point) to 3.7 min (bands at 320 k-points) on 16 vCPUs (Intel Xeon), summing to 11 min.", "BoltzTraP2, band interpolation and Boltzmann transport (20 atoms, 12 bands, 637 irreducible k-points): 22 s on 4 vCPUs (AMD EPYC).", "Together these used 3.1 vCPU-hours."]}}